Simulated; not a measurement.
{"formula": "Li2NpF8", "space_group": "I4/mmm", "property": "relaxed structure and formation energy", "method": {"name": "r²SCAN+U (U = 1 eV on Np)", "program": "dft", "known_error": "On 18 oxides and halides of Np and Pu in our tests, each left out of the fit of its elements' energies, it missed measured formation enthalpies by 0.04 eV per atom on average, but, partly against estimated enthalpies, it put some halides 0.05 to 0.27 too low."}, "notes": ["The values with spin–orbit coupling rest on a further run, with no atom moved and the spins started along c. All the others leave it out.", "The hull is built from a list of measured and predicted phases of these elements, in the same method. Most of those were relaxed by a learned potential and then loosely by DFT, which in a few left the potential's cell as it was.", "The energies of the metals with a U, and of O₂, F₂ and Cl₂, each have a shift that is fitted to measured formation enthalpies.", "In our tests on halides, partly against estimated enthalpies, the method favoured trivalent Np too much, by up to 0.25 eV per atom, which bears on the energy above the hull.", "The formation energy is relative to bcc Li, Np's fitted energy and F₂'s fitted energy.", "Our list of phases has no other structure of this formula, so none was compared.", "The moments on neptunium are the spins alone, without the orbital moment, which opposes the spin and is usually as large or larger. The real moments on neptunium, and their order, may be quite different, or they may vanish.", "Neptunium has no stable isotope, so this crystal is radioactive.", "The formation energy isn't corrected for spin–orbit coupling.", "In our tests on NpO₂ and PuO₂, the gap in r²SCAN+U was 0.9 to 1.4 eV too narrow (against the measured gaps in McCleskey et al., J. Appl. Phys. 113, 013515, 2013).", "With spin–orbit coupling a gap in r²SCAN+U is usually too narrow, so it needn't be nearer the real one than the gap without.", "r²SCAN+U can choose the wrong magnetic order, or give one to a crystal that really has none."], "caution": "Some of these results are doubtful; see the notes after them.", "structure": {"cell": {"a": 5.168, "c": 10.029}, "sites": [["Li", "4d", 0, 0.5, 0.25], ["Np", "2a", 0, 0, 0], ["F", "16m", 0.2338, 0.2338, 0.1233]], "relaxed_in": "r²SCAN+U (U = 1 eV on Np)", "before_relaxation": {"source": "a guess, made by putting other elements into a structure that a learned potential had relaxed, and scaling its cell", "space_group": "I4/mmm", "cell": {"a": 5.627, "c": 9.683}, "sites": [["Li", "4d", 0, 0.5, 0.25], ["Np", "2a", 0, 0, 0], ["F", "16m", 0.193, 0.193, 0.1127]]}}, "values": {"formation_energy_eV_per_atom": -3.041, "energy_above_hull_meV_per_atom": 145, "band_gap_eV": 1.36, "gap_is_direct": false, "least_direct_gap_eV": 1.44, "density_g_per_cm3": 5.0, "volume_Å3_per_atom": 12.18, "magnetic_order": "ferromagnetic", "kind_of_order_is_decided_in_this_method": false, "net_moment_μB_per_formula_unit": 1.0, "band_gap_with_spin_orbit_eV": 1.18, "dimensions_of_bonding": 3, "is_polar": false, "nearest_neighbours_Å": {"Np–F": 2.11, "Li–F": 2.23}, "neighbours": {"Li": "8 F at 2.23 Å [LiF₈ cube]", "Np": "8 F at 2.11 Å [NpF₈ cube]", "F": "1 Np at 2.11 Å and 2 Li at 2.23 Å"}, "shortest_distances_of_other_pairs_Å": {"Li–Np": 3.6, "Li–Li": 3.65}, "lowest_mixture_of_other_formulas": [{"formula": "NpF6", "space_group": "Pnma", "share_of_atoms": 0.636, "formation_energy_eV_per_atom": -3.188, "structure_is_from": "the Materials Project"}, {"formula": "LiF", "space_group": "Fm-3m", "share_of_atoms": 0.364, "formation_energy_eV_per_atom": -3.182, "structure_is_from": "the Materials Project"}], "energy_above_that_mixture_meV_per_atom": 145}, "notes_on_the_results": {"notes": ["DFT reaches this structure both by itself and after a learned potential has taken the relaxation's first steps. No distortion of lower symmetry was looked for, except any that an order of spins or orbitals brings, so the crystal may be unstable against one.", "Another state ties with parallel spins, which are shown by convention.", "The lowest orders that were compared lie within 1 meV per magnetic atom of each other, so in this method the crystal would order only below about 10 K, if at all, unless other pairs of spins couple more strongly.", "Through its 8 F, Li shares edges with 4 Li and 4 Np. Through its 8 F, Np shares edges with 8 Li.", "The magnetic order is undecided, since the lowest states are too close to rank with confidence.", "The gap depends on the order: in r²SCAN+U and on the same k-points, another state, with opposed spins and no net moment, has a gap that is 0.10 eV wider.", "Occupations of the f shells' natural orbitals, out of 1 for each spin, with U = 1 eV on Np: Np, majority 0.99, 0.27, 0.26, 0.21 × 2, 0.14 × 2 and minority 0.26, 0.20 × 2, 0.19, 0.10 × 2, 0.08. These 5f orbitals are found without spin–orbit coupling, which would mix them, so the real states are combinations of them.", "The electrons with a U may settle in several states, and this is the lowest that a search found in this cell.", "The band gap is indirect, from the zone-boundary point k = (0.5, 0.5, 0) to the zone-boundary point k = (0, 0, 1). Both edges of the gap belong to the majority spin. The least direct gap within one spin lies at the zone-boundary point k = (0.5, 0.5, 0). Here k is in the reciprocal axes of the conventional cell."]}, "run_times": {"relaxation_and_ground_state": ["The learned potential PET-OMat, first guess at the structure, which DFT may not use (11 atoms): 13 s on 4 vCPUs (AMD EPYC).", "r²SCAN+U single point, 18 runs: from 8 s (11 atoms, 75 k-points, light settings) to 53 s (22 atoms, 64 k-points, spin-polarised, light settings) on 4 vCPUs (Intel Xeon), summing to 7.0 min.", "r²SCAN+U single point, 5 runs (spin-polarised): from 10 s (11 atoms, 5×5×5 k-mesh, light settings) to 40 s (22 atoms, 144 k-points) on 16 vCPUs (Intel Xeon), summing to 85 s.", "r²SCAN+U search for the lowest filling of the orbitals, 3 runs (11 atoms, 16 k-points, spin-polarised, light settings): 8 to 12 s each on 4 vCPUs (Intel Xeon), summing to 29 s.", "r²SCAN+U relaxation, 3 runs (11 atoms, spin-polarised): from 28 s (75 k-points, 2 steps) to 65 s (75 k-points, 5 steps) on 4 vCPUs (Intel Xeon), summing to 2.5 min.", "r²SCAN+U relaxation, 2 runs (22 atoms, spin-polarised): 12 s (75 k-points, 2 steps) and 62 s (36 k-points, 13 steps) on 16 vCPUs (AMD EPYC).", "r²SCAN+U single point with band energies (11 atoms, 288 k-points, bands at 55 k-points, spin-polarised): 10 s on 16 vCPUs (Intel Xeon).", "r²SCAN+U single point with band energies, 2 runs (11 atoms, spin-polarised): 20 s (75 k-points, bands at 12 k-points) and 46 s (288 k-points, bands at 11 k-points) on 4 vCPUs (Intel Xeon).", "r²SCAN+U+SOC single point with band energies (11 atoms, 75 k-points, bands at 12 k-points): 97 s on 4 vCPUs (Intel Xeon).", "r²SCAN+U+SOC single point with band energies (11 atoms, 75 k-points, with a search for the band edges over many further k-points): 77 s on 16 vCPUs (Intel Xeon).", "Together these used 1.9 vCPU-hours."]}}